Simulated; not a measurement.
{"molecule": "NbI2", "what": "How niobium diiodide ionises, takes up an electron and breaks into ions, in the gas", "formula": "I2Nb", "about": "Each species is calculated as one molecule in vacuum, in its lowest form found. Molecules are chosen to fill series, and some have never been made.", "series": ["The ions of MI2, in the gas", "The ions of NbX2, in the gas", "The ions of NbIₙ, in the gas", "Ions by the loss of I from MI2, in the gas", "Ions by the loss of X from NbX2, in the gas", "Ions by the loss of I from NbIₙ, in the gas"], "method": {"program": "PySCF 2.15.1, with density fitting. Our own code converges most of its orbitals, by direct minimisation, moves the atoms, and does some of its sums in a faster order.", "structures": "Relaxed in ωB97X-D3(BJ) and def2-TZVP (def2-SVP on C and H past 12 atoms), with core potentials beyond Kr, and with diffuse s and p functions for an anion. Differences of its forces gave the harmonic vibrations. Hirshfeld's charges and spins rest on spherical, spin-restricted Hartree–Fock atoms in their ground configurations, with fractional fillings.", "search": "A neutral's shapes, conformers and spins were searched with the learned potential OrbMol-v2, and then with DFT. Each ion was relaxed in its likely spins, first in def2-SVP, from the neutral's structure, from forms that the potential proposed and, with up to 8 atoms, from stretched and bent ones. It's the lowest form that any start reached, even if its bonds changed. Other isomers weren't searched for, and may lie lower.", "energies": "Differences of single points on those structures, with all electrons and scalar relativity (X2C), in x2c-TZVPPall with diffuse s, p and d functions (on H, x2c-TZVPall with a diffuse s). Each electronic state is the lowest found in ωB97X-D3(BJ), and the other methods start from it. Open shells are unrestricted, and so is a singlet where that was found to lower it. The main method is ωB97M-V, whose VV10 term is added after convergence, and B2GP-PLYP is a double hybrid. Each species has the spin that is lowest in ωB97M-V, unless all three other functionals put another lower. PBE0, and r²SCAN more so, tend to spread a hole or an extra electron too widely, which makes such ions too stable. An anion counts only if it holds its electron, in ωB97M-V and at its own structure, since the energy of one that doesn't depends on the basis.", "CCSD(T)": "On BHandHLYP's determinant of the same state, in x2c-QZVPPall with diffuse s to f functions (on H, x2c-TZVPPall with diffuse s and p). The empty orbitals are cut to the natural ones with fillings over about 10⁻⁴, and MP2 adds the rest. The valence is correlated, with the outer core of groups 1 to 12 and the filled d shell of groups 13 and 14. It isn't extrapolated to a complete basis.", "shared_terms": "Every method's value includes the same spin–orbit shift, from two-component X2C with Boettger's screening, in a split-valence basis, with 30% exact and 70% non-collinear Slater exchange, whose spin part is scaled where a transition metal's spin would otherwise change. In tests that scaling itself lowered a state by up to 0.14 eV (2% of an ionisation energy), and which states had it isn't recorded. The shift can also miss much of a degenerate level's lowering, which matters most in small radicals of heavy metals. Adiabatic values and thresholds are for 0 K, with the same unscaled zero-point energies. Vertical ones have none. An affinity is positive where the anion lies below the neutral.", "neutrals_whose_search_was_refined_in_PBE0-D3(BJ)_in_dft": ["NbI2", "NbI"]}, "checks_against_measurements": ["On 24 measured vertical ionisation energies of transition metals' compounds (d⁰ and d¹⁰ halides and oxides, metallocenes and two carbonyls), ωB97M-V is off by a mean of 0.22 eV (2.3%), which passes the limit of 5% that was set beforehand, as do its trends. It had no case like this one, so this counts as unchecked.", "On 23 measured adiabatic ionisation energies of transition metals' compounds (small oxides, carbonyls, Cp compounds and three monofluorides), ωB97M-V is off by a mean of 0.22 eV (2.9%), which passes the limit of 5% that was set beforehand, as do its trends. It had no case like this one, so this counts as unchecked.", "On 36 measured adiabatic electron affinities of transition metals' compounds (mostly oxides and carbonyls, with only two halides), ωB97M-V is off by a mean of 0.20 eV (9.8%), which passes the limit of 12% that was set beforehand, as do its trends. It had no case like this one, so this counts as unchecked.", "On 14 measured vertical detachment energies (two thirds of them of metal halides' closed-shell anions), ωB97M-V is off by a mean of 0.13 eV (2.7%), but that is too few to judge. It gave no value for 1 more. Its mean signed error is -2.0%, and its largest is 0.22 eV. Its differences between related molecules are 17% off, and 5 of the 5 that are clearly not zero have the right sign. The other methods' mean errors are PBE0-D3(BJ) 11.1% on 14, r²SCAN-D4 15.0% on 14, B2GP-PLYP-D3(BJ) 5.4% on 14, CCSD(T) 1.2% on 14.", "On 16 measured thresholds of dissociative ionisation (of halomethanes, three hydrides and three carbonyls), ωB97M-V is off by a mean of 0.25 eV (2.1%), which passes the limit of 3% that was set beforehand, as do its trends. It had no case like this one, so this counts as unchecked.", "Vertical affinities and the other thresholds have no check of their own."], "check_of_the_search": "120 of these molecules, of up to 25 atoms, were drawn at random and calculated again from other starts, with twice the search. Of 63 main-group ones, 59 kept their ionisation energies and adiabatic affinity within 0.05 eV (about 0.5% of an ionisation energy), and in 1 a value changed by over 0.2 eV or only one search found the ion. Of 57 with a transition metal, 54 kept their ionisation energies and adiabatic affinity within 0.05 eV (about 0.5% of an ionisation energy), and in none a value changed by over 0.2 eV or only one search found the ion.", "check_in_a_second_code": "Psi4 1.11 repeated ωB97M-V's single points for 56 small molecules drawn at random, from its own first guess and with no search for the electronic state. Of 99 adiabatic ionisation energies and affinities, 88 agree within 0.02 eV (about 0.2% of an ionisation energy, or 1% of an affinity), and 9 differ by over 0.1 eV. In 8 of those Psi4's total energies are the higher, as they would be if it stopped in a higher state. The median difference is 0.3 meV. ", "doubts": ["ωB97X-D3(BJ)'s bonds from iodine to heavy atoms are often 1 to 2% shorter than PBE0-D3(BJ)'s, and probably too short and stiff. We estimate that this lowers every method's vertical affinity and detachment energy by about 0.05 eV for each iodine, and by up to 0.3 eV (10 to 17%) in SnI4.", "Some of these results are doubtful; see the notes after them."], "ionisation": {"vertical_ionisation_energy": {"eV": {"ωB97M-V": 8.03, "PBE0-D3(BJ)": 7.99, "r²SCAN-D4": 8.0, "B2GP-PLYP-D3(BJ)": 7.92, "CCSD(T)": 8.06}, "agreement": "They agree on its sign, and span 0.14 eV (2% of ωB97M-V's).", "of_which_eV": {"spin–orbit": -0.02}}, "adiabatic_ionisation_energy": {"eV": {"ωB97M-V": 7.73, "PBE0-D3(BJ)": 7.62, "r²SCAN-D4": 7.55, "B2GP-PLYP-D3(BJ)": 7.5, "CCSD(T)": 7.66}, "agreement": "They agree on its sign, and span 0.23 eV (3% of ωB97M-V's).", "of_which_eV": {"zero-point": 0.01, "spin–orbit": -0.05}}, "the_ion's_relaxation_from_the_neutral's_structure_in_ωB97M-V_eV": -0.28, "the_orbital_that_is_emptied_in_ωB97M-V": {"percent_on": {"Nb 4d": 55, "Nb 5s": 34, "I 5p": 6}, "rms_radius_Å": 1.6, "without_that_electron_it_is_a": "triplet"}}, "attachment": {"vertical_electron_affinity": {"eV": {"ωB97M-V": 1.79, "PBE0-D3(BJ)": 1.81, "r²SCAN-D4": 1.76, "B2GP-PLYP-D3(BJ)": 1.66, "CCSD(T)": 1.69}, "agreement": "They agree on its sign, and span 0.15 eV (8% of ωB97M-V's).", "of_which_eV": {"spin–orbit": 0.06}}, "adiabatic_electron_affinity": {"eV": {"ωB97M-V": 2.04, "PBE0-D3(BJ)": 2.02, "r²SCAN-D4": 1.99, "B2GP-PLYP-D3(BJ)": 1.88, "CCSD(T)": 1.94}, "agreement": "They agree on its sign, and span 0.16 eV (8% of ωB97M-V's).", "of_which_eV": {"zero-point": 0.0, "spin–orbit": 0.06}}, "anion's_vertical_detachment_energy": {"eV": {"ωB97M-V": 2.1, "PBE0-D3(BJ)": 2.1, "r²SCAN-D4": 2.04, "B2GP-PLYP-D3(BJ)": 1.97, "CCSD(T)": 1.99}, "agreement": "They agree on its sign, and span 0.13 eV (6% of ωB97M-V's).", "of_which_eV": {"spin–orbit": 0.05}}, "the_ion's_relaxation_from_the_neutral's_structure_in_ωB97M-V_eV": -0.25, "the_extra_electron's_orbital_in_the_relaxed_anion_in_ωB97M-V": {"percent_on": {"Nb 4d": 78, "I 5p": 18, "beyond the free atoms' filled and partly filled shells": 4}, "rms_radius_Å": 1.8, "without_that_electron_it_is_a": "quartet"}}, "breaking": {"a_threshold_is": "The least energy that an electron has to bring, for two parts at rest in their lowest forms. An ion can appear later than that, since no barrier or rate of breaking is calculated, and attachment happens only at the molecule's resonances, which aren't calculated either. A negative threshold means that the step gives out energy. To break a bond into neutrals or an ion pair, an electron usually has to excite the molecule first, which can take several eV more than the energy given. Only the breaks that are listed were calculated, and another, such as one within a ligand or the loss of H2 or HX, may need less.", "breaks": [{"parts": [{"species": "NbI", "name": "niobium monoiodide", "spins": {"NbI": "quintet", "NbI⁺": "quartet", "NbI⁻": "sextet"}, "in_ωB97M-V_eV": {"adiabatic ionisation energy": 7.07, "adiabatic electron affinity": 1.26}}, {"species": "I", "name": "iodine atom", "spins": {"I": "doublet", "I⁺": "triplet", "I⁻": "singlet"}, "in_ωB97M-V_eV": {"adiabatic ionisation energy": 10.32, "adiabatic electron affinity": 2.92}}], "thresholds": [{"bond dissociation energy at 0 K": "NbI2 → NbI + I", "eV": {"ωB97M-V": 3.37, "PBE0-D3(BJ)": 3.48, "r²SCAN-D4": 3.48, "B2GP-PLYP-D3(BJ)": 3.66, "CCSD(T)": 3.6}, "agreement": "They agree on its sign, and span 0.29 eV (9% of ωB97M-V's).", "of_which_eV": {"zero-point": -0.01, "spin–orbit": -0.33}}, {"dissociative ionisation": "e⁻ + NbI2 → NbI⁺ + I + 2 e⁻", "eV": {"ωB97M-V": 10.44, "PBE0-D3(BJ)": 10.56, "r²SCAN-D4": 10.57, "B2GP-PLYP-D3(BJ)": 10.59, "CCSD(T)": 10.56}, "agreement": "They agree on its sign, and span 0.15 eV (1% of ωB97M-V's).", "of_which_eV": {"zero-point": -0.01, "spin–orbit": -0.31}, "dissociation_energy_of_NbI2⁺_into_these_in_ωB97M-V_eV": 2.71}, {"dissociative ionisation": "e⁻ + NbI2 → NbI + I⁺ + 2 e⁻", "eV": {"ωB97M-V": 13.7, "PBE0-D3(BJ)": 13.84, "r²SCAN-D4": 13.86, "B2GP-PLYP-D3(BJ)": 13.93, "CCSD(T)": 13.85}, "agreement": "They agree on its sign, and span 0.23 eV (2% of ωB97M-V's).", "of_which_eV": {"zero-point": -0.01, "spin–orbit": -0.54}, "dissociation_energy_of_NbI2⁺_into_these_in_ωB97M-V_eV": 5.96}, {"dissociative attachment": "e⁻ + NbI2 → NbI⁻ + I", "eV": {"ωB97M-V": 2.12, "PBE0-D3(BJ)": 2.14, "r²SCAN-D4": 2.1, "B2GP-PLYP-D3(BJ)": 2.48, "CCSD(T)": 2.29}, "agreement": "They agree on its sign, and span 0.38 eV (18% of ωB97M-V's).", "of_which_eV": {"zero-point": -0.02, "spin–orbit": -0.27}, "dissociation_energy_of_NbI2⁻_into_these_in_ωB97M-V_eV": 4.15}, {"dissociative attachment": "e⁻ + NbI2 → NbI + I⁻", "eV": {"ωB97M-V": 0.45, "PBE0-D3(BJ)": 0.51, "r²SCAN-D4": 0.47, "B2GP-PLYP-D3(BJ)": 0.74, "CCSD(T)": 0.66}, "agreement": "They agree on its sign, and span 0.29 eV (64% of ωB97M-V's).", "of_which_eV": {"zero-point": -0.01, "spin–orbit": -0.02}, "dissociation_energy_of_NbI2⁻_into_these_in_ωB97M-V_eV": 2.49}, {"ion pair": "e⁻ + NbI2 → NbI⁺ + I⁻ + e⁻", "eV": {"ωB97M-V": 7.52, "PBE0-D3(BJ)": 7.59, "r²SCAN-D4": 7.57, "B2GP-PLYP-D3(BJ)": 7.67, "CCSD(T)": 7.62}, "agreement": "They agree on its sign, and span 0.15 eV (2% of ωB97M-V's).", "of_which_eV": {"zero-point": -0.01, "spin–orbit": 0.0}}]}], "notes": ["In ωB97M-V the lowest dissociative ionisation here is e⁻ + NbI2 → NbI⁺ + I + 2 e⁻, at 10.44 eV. It's the lowest in the other methods too.", "In ωB97M-V the lowest dissociative attachment here is e⁻ + NbI2 → NbI + I⁻, at 0.45 eV. It's the lowest in the other methods too."]}, "structures": [{"species": "NbI2", "spin": "quartet", "⟨S²⟩_in_ωB97M-V": 3.77, "spins_relaxed": ["doublet", "quartet"], "electronic_energies_of_other_low_spins_over_this_one_eV": {"doublet": {"ωB97M-V": 0.5, "PBE0-D3(BJ)": 0.59, "r²SCAN-D4": 0.53, "B2GP-PLYP-D3(BJ)": 0.55, "note": "This is a mixture of spins (⟨S²⟩ is 1.64 in ωB97M-V), so the pure doublet's gap may differ much."}}, "in_ωB97X-D3(BJ)": {"parts": [{"part": "Nb", "count": 1, "Hirshfeld_charge_e": 0.36, "Hirshfeld_spin": 2.94}, {"part": "I", "count": 2, "distances_Å": {"Nb–I": 2.621}, "Hirshfeld_charge_e": -0.18, "Hirshfeld_spin": 0.03}], "angles_degrees": {"I–Nb–I": [167]}, "zero_point_energy_eV": 0.03, "harmonic_wavenumbers_cm⁻¹": "15 170 294", "atoms_Å": "Nb 0.000 0.000 0.000; I -2.278 0.150 1.288; I 2.083 -0.695 -1.430"}}, {"species": "NbI2⁺", "spin": "triplet", "⟨S²⟩_in_ωB97M-V": 2.02, "spins_relaxed": ["singlet", "triplet", "quintet"], "electronic_energies_of_other_low_spins_over_this_one_eV": {"singlet": {"ωB97M-V": 0.33, "PBE0-D3(BJ)": 0.35, "r²SCAN-D4": 0.32, "B2GP-PLYP-D3(BJ)": 0.32, "note": "This is a mixture of spins (⟨S²⟩ is 1.00 in ωB97M-V), so the pure singlet's gap may differ much. It's probably about twice as large."}}, "starts_relaxed": {"by the learned potential": 24, "by DFT": 12}, "in_ωB97X-D3(BJ)": {"parts": [{"part": "Nb", "count": 1, "Hirshfeld_charge_e": 0.76, "Hirshfeld_spin": 1.98}, {"part": "I", "count": 2, "distances_Å": {"Nb–I": 2.509}, "Hirshfeld_charge_e": 0.12, "Hirshfeld_spin": 0.01}], "angles_degrees": {"I–Nb–I": [114]}, "zero_point_energy_eV": 0.04, "harmonic_wavenumbers_cm⁻¹": "57 274 320", "atoms_Å": "Nb 0.000 0.000 0.000; I -1.560 1.964 0.061; I 0.040 -1.181 -2.214"}}, {"species": "NbI2⁻", "spin": "quintet", "⟨S²⟩_in_ωB97M-V": 6.01, "spins_relaxed": ["singlet", "triplet", "quintet"], "electronic_energies_of_other_low_spins_over_this_one_eV": {"triplet": {"ωB97M-V": 0.28, "PBE0-D3(BJ)": 0.71, "r²SCAN-D4": 0.62, "B2GP-PLYP-D3(BJ)": 0.38}, "singlet": {"ωB97M-V": 0.63, "PBE0-D3(BJ)": 0.88, "r²SCAN-D4": 0.77, "B2GP-PLYP-D3(BJ)": 0.65, "note": "This is a mixture of spins (⟨S²⟩ is 1.12 in ωB97M-V), so the pure singlet's gap may differ much."}}, "starts_relaxed": {"by the learned potential": 48, "by DFT": 18}, "in_ωB97X-D3(BJ)": {"parts": [{"part": "Nb", "count": 1, "Hirshfeld_charge_e": -0.08, "Hirshfeld_spin": 3.75}, {"part": "I", "count": 2, "distances_Å": {"Nb–I": 2.745}, "Hirshfeld_charge_e": -0.46, "Hirshfeld_spin": 0.13}], "angles_degrees": {"I–Nb–I": [180]}, "zero_point_energy_eV": 0.025, "harmonic_wavenumbers_cm⁻¹": "8i 33 133 233", "atoms_Å": "Nb 0.000 0.000 0.000; I -1.029 2.031 1.533; I 1.025 -2.039 -1.525"}}], "notes_on_the_results": {"doubts": ["The spin–orbit shift, which is only rough for a transition metal's ions, is 0.54 eV for e⁻ + NbI2 → NbI + I⁺ + 2 e⁻ (and over 0.3 eV for 2 more thresholds).", "The quartet of NbI⁻ lies too close to its sextet to be sure of its spin."]}, "run_times": ["ωB97X-D3(BJ) relaxations of a neutral species, with its vibrations, and its single points in four functionals and with spin–orbit coupling, and its ions at that structure, its Hartree–Fock orbitals and its dipole in small fields, in PySCF, 3 runs (1 to 3 atoms): 43 to 1,441 s each on 4 vCPUs (AMD EPYC).", "CCSD(T) in a quadruple-zeta basis, in PySCF, 6 runs (3 atoms): 243 to 428 s each on 8 vCPUs (AMD EPYC).", "search over the ions' shapes, conformers and spins, with the learned potential OrbMol-v2 (3 atoms): 17 s on 4 vCPUs (AMD EPYC).", "ωB97X-D3(BJ) relaxations of a cation, with its vibrations, and its single points in four functionals and with spin–orbit coupling, in PySCF, 3 runs (1 to 3 atoms): 61 to 1,167 s each on 4 vCPUs (AMD EPYC).", "ωB97X-D3(BJ) relaxations of an anion, with its vibrations, and its single points in four functionals and with spin–orbit coupling, in PySCF, 3 runs (1 to 3 atoms): 39 to 1,718 s each on 4 vCPUs (AMD EPYC).", "CCSD(T) in a quadruple-zeta basis, in PySCF, 6 runs (1 to 2 atoms): 11 to 430 s each on 4 vCPUs (AMD EPYC)."]}